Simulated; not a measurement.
{"formula": "Cr4ZnC2P", "space_group": "P-6m2", "property": "Bader charges", "method": {"name": "r²SCAN, with Bader's analysis of the density", "program": "our DFT code", "known_error": "In our tests on over 100 crystals, our DFT code's and VASP's mean charges of an element differed by 0.01 e in the median, and by about 0.3 e at most, in perchlorates, where our DFT code's match a calculation with all the electrons."}, "notes": ["Sites are numbered by element in the order of the structure's list, and are given only where an element's atoms differ by 0.05 e or more.", "A Bader charge is not an oxidation state: in a salt it's usually smaller, and in an alloy it also counts how the atoms share the space.", "Our own script averages the atoms' charges, and gives any maximum of the density on a bond between two like atoms of a non-metal or metalloid to those atoms.", "Electrons between the atoms, as in an electride, count as an atom's unless the density has a maximum there.", "The remaining notes are on the crystal's structure and ground state.", "r²SCAN puts the magnetic metals Cr, Fe and Co too low in energy beside many of their compounds, so one that has been made can seem unstable, most of all where that element is among its competing phases.", "r²SCAN can give a metal moments that are too large, or that the real one lacks, and can choose the wrong order."], "structure": {"cell": {"a": 3.024, "c": 11.654}, "sites": [["Cr", "2g", 0, 0, 0.357], ["Cr", "2h", "1/3", "2/3", 0.1805], ["Zn", "1a", 0, 0, 0], ["C", "2i", "2/3", "1/3", 0.2632], ["P", "1d", "1/3", "2/3", 0.5]], "relaxed_in": "r²SCAN", "starting_structure": "a calculated one from the Open Quantum Materials Database"}, "values": {"mean_charges_e": {"Cr": 1.11, "Zn": -0.39, "C": -1.57, "P": -0.91}, "charges_of_unlike_sites_e": {"Cr1": 1.2, "Cr2": 1.02}, "mean_basin_volumes_Å3": {"Cr": 9.4, "Zn": 17.8, "C": 10.4, "P": 16.2}}, "ground_state": {"method": "r²SCAN", "program": "our DFT code", "energy_above_hull_meV_per_atom": 93, "magnetic_order": "antiferromagnetic"}, "run_times": {"this_property": ["Our DFT code, r²SCAN single point with Bader charges (16 atoms, 768 k-points, spin-polarised): 18 s on 16 vCPUs (AMD EPYC)."]}}